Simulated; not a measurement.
{"formula": "RbCdNpTe3", "space_group": "P2_1/m", "property": "orbital make-up of the electronic states", "method": {"name": "r²SCAN+rVV10, with Löwdin's projections of the states", "program": "our DFT code", "known_error": "In our tests on 61 crystals, our DFT code and VASP agreed within 0.05 eV on a centre and 1 point on a share nine times in ten, but another choice of orbitals often changes a share by 10 to 60% of itself, and typically moves a centre by 0.1 eV, or by 0.3 for an early metal's d and 0.7 for a metal's p."}, "notes": ["Our DFT code projects the states on free atoms' orbitals, made orthogonal by Löwdin's method, and our own script averages over energy, so counts and shares are approximate.", "A shell's centre is the mean energy of the middle 80% of its filled states, over all its element's atoms, and its marks are the means around their 10% and 90% points. Its count includes its share of the bonds, so a formally empty shell has one too.", "In our tests against measurement (in arXiv:1505.05245 and arXiv:2007.11150), r²SCAN put the d states of Zn and Cd 1.6 to 3.2 eV too high.", "Energies are from the valence-band top, and states are counted down to −12 eV, or −17 for Rb 4p, Cd 4d, Np 6d, Te 5s and Te 5p. A shell may have gaps between its marks, so its centre is a mean and needn't be a level. Weight in a distant band can pull a mark far out, and the centre too.", "In reality the 5f states of Np are much changed by spin–orbit coupling and by correlation, which are left out, so their figures are only a rough guide.", "The shares of the highest filled and the lowest empty state are means over any states that are degenerate with them. Those within 0.3 eV can differ, since a flatter band nearby can outweigh that state.", "The rest of the states lies in shells that aren't named, such as most elements' outer s, or in no orbital, as between the atoms. Most metals' empty p shells aren't projected on, so their neighbours' counts and shares take in part of that weight.", "The d shell of Np is wide enough to take in part of the neighbours' states, so its weight in the filled states can be too high.", "These states are calculated without spin–orbit coupling, which would split Rb 4p and Te 5p, and could mix or swap the make-up of the band edges.", "The remaining notes are on the crystal's structure and ground state.", "A partly filled 5f shell has several states in r²SCAN, and a calculation can end in one that is up to 0.1 eV per atom above the lowest, with another gap and another ranking of the magnetic orders.", "The ground state's moments on neptunium are the spins alone, without the orbital moments that spin–orbit coupling brings. The real moments on neptunium, and their order, may be quite different, or they may vanish.", "The ground state's two gaps alone don't show whether spin–orbit coupling has inverted the bands.", "With moments on an open 5f shell, the gap in r²SCAN+rVV10 was typically one to two thirds of HSE06's in our tests, both without spin–orbit coupling, which may narrow them.", "With spin–orbit coupling a gap in r²SCAN+rVV10 is usually too narrow, unless the bands are inverted, so it needn't be nearer the real one than the gap without.", "r²SCAN+rVV10 can choose the wrong magnetic order, or give one to a crystal that really has none."], "caution": "The crystal's structure or ground state is in some doubt; see the notes after the results.", "structure": {"cell": {"a": 9.668, "b": 4.588, "c": 10.7, "beta": 106.95}, "sites": [["Rb", "2e", 0.2142, 0.25, 0.2476], ["Cd", "2e", 0.0843, 0.25, 0.6109], ["Np", "2e", 0.6763, 0.25, 0.1375], ["Te", "2e", 0.0996, 0.25, 0.8744], ["Te", "2e", 0.5363, 0.25, 0.8356], ["Te", "2e", 0.7763, 0.25, 0.4616]], "relaxed_in": "r²SCAN+rVV10", "starting_structure": "a calculated one from the Alexandria database"}, "values": {"filled_shells": {"Rb 4p": {"electrons_per_atom": 6.0, "centre_eV": -11.76, "lower_mark_eV": -12.0, "upper_mark_eV": -11.4}, "Cd 4d": {"electrons_per_atom": 10.0, "centre_eV": -9.34, "lower_mark_eV": -9.8, "upper_mark_eV": -9.1}, "Np 6d": {"electrons_per_atom": 2.0, "centre_eV": null, "lower_mark_eV": null, "upper_mark_eV": -1.6}, "Np 5f": {"electrons_per_atom": 4.2, "centre_eV": -0.73, "lower_mark_eV": -1.7, "upper_mark_eV": -0.3}, "Te 5s": {"electrons_per_atom": 1.8, "centre_eV": -10.97, "lower_mark_eV": -11.9, "upper_mark_eV": -8.8}, "Te 5p": {"electrons_per_atom": 4.8, "centre_eV": -2.37, "lower_mark_eV": -4.1, "upper_mark_eV": -1.4}}, "shares_within_0.3_eV_of_the_valence_band_top_percent": {"Np 5f": 66, "Te 5p": 28, "Np 6d": 4, "the rest": 2}, "shares_within_0.3_eV_of_the_conduction_band_bottom_percent": {"Np 5f": 58, "Np 6d": 26, "Te 5p": 5, "the rest": 11}, "shares_of_the_highest_filled_state_percent": {"Np 5f": 63, "Te 5p": 35, "Np 6d": 2, "the rest": 1}, "shares_of_the_lowest_empty_state_percent": {"Np 6d": 71, "Te 5p": 8, "Np 5f": 2, "the rest": 19}, "other_spins_edge_below_the_valence_band_top_eV": 0.95, "other_spins_edge_above_the_conduction_band_bottom_eV": 0.26, "top_and_bottom_have_opposite_spins": false}, "ground_state": {"method": "r²SCAN+rVV10", "program": "our DFT code", "energy_above_hull_meV_per_atom": 22, "magnetic_order": "ferromagnetic", "kind_of_order_is_decided_in_this_method": false}, "notes_on_the_results": {"notes": ["Part of Np 6d lies far down, among the s bands, which pull its lower mark down to −10.5 eV, and can pull its centre too, which comes out at −3.37 eV, so neither is given as a value.", "The highest energy at which Rb 4p holds most of the states is −11.63 eV, with no empty range between that and the next filled states.", "The remaining notes are on the crystal's structure and ground state.", "The magnetic order is undecided, since the lowest states are too close to rank with confidence.", "The gap depends on the order: in r²SCAN+rVV10 and on the same k-points, another state, with opposed spins and no net moment, has a gap that is 0.11 eV wider."]}, "run_times": {"this_property": ["Our DFT code, r²SCAN+rVV10 single point with density of states (12 atoms, 84 k-points, 432-point k-mesh for the density of states, spin-polarised): 4.8 min on 16 vCPUs (Intel Xeon)."]}}